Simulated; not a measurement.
{"formula": "CrCoGe", "space_group": "P6_3/mmc", "property": "relaxed structure and formation energy", "method": {"name": "r²SCAN", "program": "dft", "known_error": "On magnetic metals in our tests, it missed measured formation enthalpies by 0.08 eV per atom and volumes by 2% on average."}, "notes": ["A learned potential took the relaxation's first steps, and DFT finished it. No distortion of lower symmetry was looked for, except any that an order of spins or orbitals brings, so the crystal may be unstable against one.", "The hull is built from a list of measured and predicted phases of these elements, in the same method. Most of those were relaxed by a learned potential and then loosely by DFT, which in a few left the potential's cell as it was.", "In our tests the cohesive energies of 22 transition metals missed by 0.4 eV per atom on average, and a compound carries its elements' errors in proportion.", "The states at the Fermi level are averaged over about 0.1 eV.", "A real form can lie above another if it is made at high pressure or temperature. DFT can also misrank two forms, as r²SCAN puts rutile above anatase, and hcp Co above bcc.", "r²SCAN puts the magnetic metals Cr, Fe and Co too low in energy beside many of their compounds, so one that has been made can seem unstable, most of all where that element is among its competing phases. In our tests, the formation energies of CoSb, Co₂P, Zr₂Co, HfCo₂, FeGe, FeSi and Cr₃Si lay about 0.1 to 0.2 eV per atom above measured ones, but those of Pt's alloys with Cr or Fe (CrPt₃, FePt, FePt₃ and Fe₃Pt) lay about as far below.", "r²SCAN can give a metal moments that are too large, or that the real one lacks, and can choose the wrong order.", "r²SCAN's large moments on Cr made several metals' volumes over 5% too large in our tests."], "structure": {"cell": {"a": 4.096, "c": 5.154}, "sites": [["Cr", "2a", 0, 0, 0], ["Co", "2c", "1/3", "2/3", 0.25], ["Ge", "2d", "1/3", "2/3", 0.75]], "relaxed_in": "r²SCAN", "before_relaxation": {"source": "a measured one from the Crystallography Open Database", "space_group": "P6_3/mmc", "cell": {"a": 4.092, "c": 5.145}, "sites": [["Cr", "2a", 0, 0, 0], ["Co", "2c", "1/3", "2/3", 0.25], ["Ge", "2d", "1/3", "2/3", 0.75]]}}, "values": {"formation_energy_eV_per_atom": -0.083, "energy_above_hull_meV_per_atom": 41, "cohesive_energy_eV_per_atom": 4.11, "band_gap_eV": 0.0, "states_at_fermi_level_per_eV_per_atom": 0.73, "unenhanced_sommerfeld_coefficient_mJ_per_K2_per_mol_of_atoms": 1.73, "density_g_per_cm3": 8.14, "volume_Å3_per_atom": 12.48, "magnetic_order": "antiferromagnetic", "kind_of_order_is_decided_in_this_method": true, "net_moment_μB_per_formula_unit": 0.0, "dimensions_of_bonding": 3, "is_polar": false, "nearest_neighbours_Å": {"Co–Ge": 2.36, "Cr–Cr": 2.58}, "neighbours": {"Cr": "2 Cr at 2.58 Å, 6 Co at 2.69 Å and 6 Ge at 2.69 Å", "Co": "5 Ge (3 at 2.36 and 2 at 2.58 Å) and 6 Cr at 2.69 Å", "Ge": "5 Co (3 at 2.36 and 2 at 2.58 Å) and 6 Cr at 2.69 Å"}, "shortest_distances_of_other_pairs_Å": {"Co–Co": 3.5, "Ge–Ge": 3.5}, "lowest_mixture_of_other_formulas": [{"formula": "CoGe", "space_group": "Pnma", "share_of_atoms": 0.667, "formation_energy_eV_per_atom": -0.104, "structure_is_by_analogy": true}, {"formula": "Cr", "share_of_atoms": 0.333}], "energy_above_that_mixture_meV_per_atom": -14}, "measured": ["Measured at 300 K: a = 4.092 Å and c = 5.145 Å (Wirringa et al., Zeitschrift für Kristallographie - New Crystal Structures 215, 197, 2000; COD 8101260). The relaxed volume is 0.4% larger.", "Measured: volume 12.43 Å³/atom (300 K, diffraction)."], "notes_on_the_results": {"notes": ["The formation energy is relative to antiferromagnetic bcc Cr, ferromagnetic fcc Co (lower in r²SCAN than its usual form) and diamond Ge.", "The crystal lies 41 meV per atom above another structure of this formula, one built by analogy in space group Pnma. That structure has a formation energy of −0.124 eV per atom and 13.0 Å³ per atom, and is listed with 12 atoms in its primitive cell. On its own mesh of k-points, that structure's gap is 0.2 eV in r²SCAN (a full calculation may find another magnetic order, and a gap that differs by about 1 eV)."]}, "run_times": {"relaxation_and_ground_state": ["r²SCAN single point, 9 runs (6 atoms): from 6 s (800 k-points, light settings) to 60 s (800 k-points, spin-polarised, light settings) on 4 vCPUs (AMD EPYC), summing to 5.3 min.", "r²SCAN single point, 5 runs (12 atoms, spin-polarised): from 16 s to 32 s (both of those: 400 k-points, light settings) on 16 vCPUs (AMD EPYC), summing to 1.9 min.", "r²SCAN relaxation (6 atoms, 648 k-points, spin-polarised, 8 steps): 2.2 min on 4 vCPUs (AMD EPYC).", "r²SCAN relaxation, 3 runs (spin-polarised): from 33 s (6 atoms, 567 k-points, 6 steps) to 56 s (12 atoms, 240 k-points, 7 steps) on 16 vCPUs (AMD EPYC), summing to 2.2 min.", "r²SCAN single point with band energies (6 atoms, 1,440 k-points, bands at 359 k-points, spin-polarised): 18 s on 16 vCPUs (AMD EPYC).", "Together these used 1.7 vCPU-hours."]}}